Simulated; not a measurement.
{"formula": "Na2TcF7", "space_group": "C2/c", "property": "effective masses", "method": {"name": "r²SCAN without spin–orbit coupling or phonons, as the bare bands' conductivity masses, averaged over each edge's carriers at 300 K", "program": "The DFT code and BoltzTraP2 26.3.1"}, "notes": ["A carrier's mass is the harmonic mean over directions.", "The distance to the next band is the least at one k-point, among the states within 0.1 eV of the edge.", "The moments are held in their order, which a real crystal may have lost at 300 K. Another order, even of nearly the same energy, can halve or double a heavy mass.", "Values are capped at 50 mₑ. A heavier mass is only rough, and the interpolation's noise can make it far too light.", "Coordinates of k are in the reciprocal axes of the conventional cell.", "The remaining notes are on the crystal's structure and ground state.", "r²SCAN can choose the wrong magnetic order, or give one to a crystal that really has none."], "caution": "Some of these results are doubtful; see the notes after them.", "values": {"electron_mass_mₑ": "over 50", "electron_masses_by_direction_mₑ": {"along b": 48, "along c": "over 50", "normal to the bc plane": "over 50"}, "electron_density_of_states_mass_mₑ": 37, "effective_density_of_conduction_states_at_300_K_per_cm3": 5.7e+21, "conduction_bottom_at": "zone-boundary point k = (0.5, 0.5, 0)", "distance_to_the_next_conduction_band_of_its_spin_eV": 0.01, "hole_mass_mₑ": 27, "hole_masses_by_direction_mₑ": {"along b": 11, "at 7° from the normal to the bc plane": "over 50", "at 7° from c": "over 50"}, "hole_density_of_states_mass_mₑ": 20, "effective_density_of_valence_states_at_300_K_per_cm3": 2.2e+21, "valence_top_at": "zone-boundary point k = (0, 0, 0.5)", "distance_to_the_next_valence_band_of_its_spin_eV": 0.0}, "structure": {"cell": {"a": 12.428, "b": 6.13, "c": 8.604, "beta": 128.28}, "sites": [["Na", "8f", 0.1924, 0.0785, 0.2877], ["Tc", "4e", 0, 0.6259, 0.25], ["F", "4e", 0, 0.942, 0.25], ["F", "8f", 0.0869, 0.3288, 0.0258], ["F", "8f", 0.1193, 0.373, 0.3753], ["F", "8f", 0.1623, 0.2996, 0.7772]], "relaxed_in": "r²SCAN", "starting_structure": "a calculated one from the Alexandria database"}, "ground_state": {"method": "r²SCAN", "program": "dft", "energy_above_hull_meV_per_atom": 0, "magnetic_order": "antiferromagnetic"}, "notes_on_the_results": {"notes": ["The conduction band comes within 0.02 eV of its bottom at the zone-boundary point k = (0, 0, 0.5) too.", "Electrons, whose edge lies at the zone-boundary point k = (0.5, 0.5, 0): 48.2 mₑ along b, 120 along c and 140 normal to the bc plane, with a harmonic mean of 82. Their band comes within 0.02 eV of that edge at the zone-boundary point k = (0, 0, 0.5), where the gap counts as direct. Their density-of-states mass, with all bands and valleys, is 37.1 mₑ. At the edge's own wavevector, the next band of its spin lies 0.04 eV higher. Among the states within 0.1 eV of the edge, that vertical distance falls to about 0.01 eV.", "Holes, whose edge lies at the zone-boundary point k = (0, 0, 0.5): 11.3 mₑ along b, 57 at 7° from the normal to the bc plane and 280 at 7° from c, with a harmonic mean of 27.4. Their density-of-states mass, with all bands and valleys, is 19.6 mₑ. At the edge's own wavevector, the next band of its spin lies 0.07 eV lower. Among the states within 0.1 eV of the edge, that vertical distance falls to zero.", "HSE06 puts a band edge in another valley, so the masses may differ from these.", "The gap of these bands, 2.30 eV, is well under HSE06's, 3.89, so their edges may be other states than the real ones, or have other shapes.", "The remaining notes are on the crystal's structure and ground state.", "Without a U, the gap in r²SCAN of a compound with moments on an open d shell can be several times too narrow."], "on_the_method": {"known_error": "We have no test on magnets or on bands as narrow as its electrons' and holes', whose masses depend strongly on the functional, and whose real carriers often hop as small polarons."}}, "run_times": {"this_property": ["r²SCAN single point with band energies, 4 runs (20 atoms, 144 k-points, spin-polarised): from 63 s (bands at 69 k-points) to 2.7 min (bands at 320 k-points) on 16 vCPUs (Intel Xeon), summing to 6.8 min.", "BoltzTraP2, band interpolation and Boltzmann transport (20 atoms, 10 bands, 127 irreducible k-points): 4 s on 4 vCPUs (AMD EPYC).", "Together these used 1.8 vCPU-hours."]}}